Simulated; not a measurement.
{"formula": "CdGa2S4", "space_group": "I-4", "property": "an insulator's band gap by Slater's half-occupation idea, a semilocal stand-in for GW", "method": {"name": "the DFT-1/2 method, starting from the crystal as relaxed in r²SCAN", "program": "VASP 6.6.1; Quantum ESPRESSO 7.5 for the free atoms' tabulated potentials", "run_in": "PBEsol-1/2", "in_general": "Ferreira, Marques and Teles's method (2008) adds to PBEsol the change in an atom's potential on losing half an electron, cut off to give the widest gap. It is self-consistent, without spin–orbit coupling. Against Tran and Blaha's measured gaps (2017), ours average 0.3 eV too wide for 32 semiconductors (at worst 1.0), and too narrow for five wide-gap oxides (0.5), seven wide-gap halides (1.0), and copper(I) oxide and halides (0.9). Quantum ESPRESSO's atomic code gives that change in the potential, and VASP the levels. Our own scripts trim the change, add it to the PAW data, choose the shells and radii, and find the band edges.", "caveats": ["Its base functional and its rule for d shells were kept here partly because the alternatives overshot measured gaps further, and this crystal may have been among those compared."]}, "structure": {"cell": {"a": 5.6, "c": 10.198}, "sites": [["Cd", "2a", 0, 0, 0], ["Ga", "2b", 0, 0, 0.5], ["Ga", "2c", 0, 0.5, 0.25], ["S", "8g", 0.2332, 0.2271, 0.6354]], "relaxed_in": "r²SCAN", "starting_structure": "a measured one from the Crystallography Open Database"}, "values": {"band_gap_in_PBEsol-1/2_in_eV": 3.42, "excess_of_the_least_direct_gap_over_the_band_gap_in_PBEsol-1/2_in_eV": 0}, "notes_on_the_results": {"notes": ["Band gap in PBEsol-1/2, by VASP, on the structure that r²SCAN gave: 3.42 eV, direct, at Γ.", "In plain PBEsol, the valence top's projection on the atoms' orbitals is 85% S p. Half an electron was taken from S 3p.", "The radius was scanned on a coarser k-mesh, where plain PBEsol gives a gap of 2.10 eV. With S 3p's potential cut off at 1.57, 1.83 and 2.14 Å, the gap is 3.16, 3.42 and 3.26 eV, so 1.87 Å was taken, at the peak of a curve through those.", "With the correction, the projection is 84% S p at the valence top, and 31% S s, 31% Ga s, 21% Cd s and 15% S p at the conduction bottom.", "Band gap in r²SCAN itself, by our DFT code in the ground state: 2.73 eV, direct, at Γ."]}, "run_times": {"this_calculation": ["VASP, PBEsol-1/2 ground state and band-edge search, with the coarser runs that choose the correction (7 atoms, 4×4×4 k-mesh): 59 s on 16 vCPUs (Intel Xeon)."]}}